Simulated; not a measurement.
{"formula": "MnPtPaO6", "space_group": "C2/c", "property": "electric field gradients and quadrupole couplings", "method": {"name": "r²SCAN", "program": "dft", "known_error": "In our tests on 74 crystals, none a known magnet or with a U, 83 quadrupole couplings lay typically 10% from the measured ones, but small ones can be far off, and in four salts with nearly degenerate d orbitals Fe's Mössbauer splittings were mostly 1.6 to 3 times too large."}, "notes": ["The gradients are for atoms at rest. Vzz is the tensor's principal value of largest size. A coupling is the size of eQVzz/h, for the isotope's tabulated quadrupole moment Q (Stone, IAEA, INDC(NDS)-0833, 2021). A site's number counts its element's sites in the structure's order.", "Spin–orbit coupling is left out, which can move the gradients at and beside Pt and Pa. In our tests it moved some heavy elements' by next to nothing, and Bi's in Bi₂Se₃ by over half.", "The gradients are those of the magnetic state, whose order, uneven filling of the orbitals or slight distortion can give a site a gradient or an asymmetry that the structure's symmetry forbids. Where it makes a site's atoms differ, the largest is given. An NQR line leaves out the hyperfine field of that order, which would split it.", "The remaining notes are on the crystal's structure and ground state.", "Few compounds of Pa have been made, so a missing competing phase is likelier than usual.", "r²SCAN can choose the wrong magnetic order, or give one to a crystal that really has none."], "caution": "The crystal's structure or ground state is in some doubt; see the notes after the results.", "structure": {"cell": {"a": 5.126, "b": 9.395, "c": 8.942, "beta": 90.94}, "sites": [["Mn", "4a", 0, 0, 0], ["Pt", "4e", 0, 0.3491, 0.25], ["Pa", "4e", 0, 0.6764, 0.25], ["O", "8f", 0.1525, 0.1876, 0.3728], ["O", "8f", 0.1758, 0.1462, 0.8789], ["O", "8f", 0.1839, 0.499, 0.3775]], "relaxed_in": "r²SCAN", "starting_structure": "a calculated one from the Alexandria database"}, "values": {"sites": {"Mn": {"Vzz_1e21_V_per_m2": -2.47, "asymmetry": 0.6, "Vzz_axis": "at 72° to its shortest bond (to O)", "isotope": "55Mn", "quadrupole_coupling_size_MHz": 19.7, "highest_NQR_line_MHz": 5.56}, "Pt": {"Vzz_1e21_V_per_m2": null}, "Pa": {"Vzz_1e21_V_per_m2": null}, "O1": {"Vzz_1e21_V_per_m2": 13.8, "asymmetry": 0.27, "isotope": "17O", "quadrupole_coupling_size_MHz": 8.55, "highest_NQR_line_MHz": 2.53}, "O2": {"Vzz_1e21_V_per_m2": 12.7, "asymmetry": 0.6, "isotope": "17O", "quadrupole_coupling_size_MHz": 7.85, "highest_NQR_line_MHz": 2.22}, "O3": {"Vzz_1e21_V_per_m2": 12.4, "asymmetry": 0.66, "isotope": "17O", "quadrupole_coupling_size_MHz": 7.66, "highest_NQR_line_MHz": 2.14}}}, "ground_state": {"method": "r²SCAN", "program": "dft", "energy_above_hull_meV_per_atom": 189, "magnetic_order": "antiferromagnetic"}, "notes_on_the_results": {"notes": ["In 10²¹ V/m², Vzz comes out as −6.91 (asymmetry 0.65) at Pt. That isn't given as a value, since it's what is left of large parts that cancel, on which our codes have disagreed.", "In 10²¹ V/m², Vzz comes out as +37.0 (asymmetry 0.13) at Pa. That isn't given as a value, since the f shell may be partly filled, and this calculation can't be relied on for which of its orbitals are filled.", "By Löwdin's projections, Mn's d orbitals hold 5.02 electrons, and dxy + dx²−y² − (dxz + dyz)/2 − dz² is −0.31, with z along the axis of Vzz. These counts move charge from anions to cations, so they compare only between sites with like neighbours, and to about 0.03 electron. A positive imbalance makes Vzz more positive, but uneven p orbitals, which aren't counted, often outweigh it.", "The remaining notes are on the crystal's structure and ground state.", "The crystal's relaxation began in space group P-31c with 18 atoms in the primitive cell, and didn't keep that symmetry.", "Against the structure on which the magnetic orders were first compared, the lowest one's relaxation strains the crystal by up to 3.2% and shifts atoms by up to 0.19 Å.", "The ground state's band edges weren't searched for again with spin–orbit coupling, so its gap with that may be too wide.", "Without a U, the gap in r²SCAN of a compound with moments on an open d shell can be several times too narrow."]}, "run_times": {"this_property": ["r²SCAN single point with electric field gradients (36 atoms, 384 k-points, spin-polarised): 71 s on 16 vCPUs (AMD EPYC).", "r²SCAN single point (36 atoms, 384 k-points, spin-polarised): 3.9 min on 16 vCPUs (Intel Xeon).", "Together these used 81 vCPU-minutes."]}}